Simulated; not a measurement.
{"formula": "Ga2Se2S", "space_group": "Cc", "property": "effective masses", "method": {"name": "r²SCAN without spin–orbit coupling or phonons, as the bare bands' conductivity masses, averaged over each edge's carriers at 300 K", "program": "The DFT code and BoltzTraP2 26.3.1", "known_error": "In our tests against HSE06 with spin–orbit coupling, r²SCAN's mean masses were 8% off for the electrons of 12 semiconductors and 13% off for the holes of nine, which were mostly too light."}, "notes": ["A carrier's mass is the harmonic mean over directions.", "The distance to the next band is the least at one k-point, among the states within 0.1 eV of the edge.", "Coordinates of k are in the reciprocal axes of the conventional cell.", "The remaining notes are on the crystal's structure and ground state.", "The gap in r²SCAN is typically 20 to 30% too narrow, by our tests."], "structure": {"cell": {"a": 11.568, "b": 6.802, "c": 7.22, "beta": 120.88}, "sites": [["Ga", "4a", 0, 0.061, 0], ["Ga", "4a", 0.1659, 0.4024, 0.4962], ["Se", "4a", 0.0278, 0.4108, 0.1043], ["Se", "4a", 0.209, 0.0944, 0.6601], ["S", "4a", 0.3668, 0.4253, 0.1241]], "relaxed_in": "r²SCAN", "starting_structure": "a calculated one from the Open Quantum Materials Database"}, "values": {"electron_mass_mₑ": 0.24, "electron_masses_by_direction_mₑ": {"at 4° from the normal to the ab plane": 0.18, "at 4° from a": 0.26, "along b": 0.31}, "electron_density_of_states_mass_mₑ": 0.23, "effective_density_of_conduction_states_at_300_K_per_cm3": 2.8e+18, "conduction_bottom_at": "Γ", "distance_to_the_next_conduction_band_eV": 0.47, "hole_mass_mₑ": 1.3, "hole_masses_by_direction_mₑ": {"at 4° from c": 0.56, "at 4° from the normal to the bc plane": 2.8, "along b": 5.1}, "hole_density_of_states_mass_mₑ": 2.6, "effective_density_of_valence_states_at_300_K_per_cm3": 1.1e+20, "valence_top_at": "near k = (0, 0.23, 0)", "distance_to_the_next_valence_band_eV": 0.61}, "ground_state": {"method": "r²SCAN", "program": "dft", "energy_above_hull_meV_per_atom": 8, "magnetic_order": "none"}, "run_times": {"this_property": ["r²SCAN single point with band energies, 2 runs (10 atoms, 48 k-points): 11 s (bands at 1 k-point) and 29 s (bands at 68 k-points) on 4 vCPUs (AMD EPYC).", "r²SCAN single point with band energies, 4 runs (10 atoms, 48 k-points): from 20 s (bands at 320 k-points) to 27 s (bands at 257 k-points) on 16 vCPUs (AMD EPYC), summing to 96 s.", "BoltzTraP2, band interpolation and Boltzmann transport (10 atoms, 2 bands, 575 irreducible k-points): 5 s on 4 vCPUs (AMD EPYC).", "Together these used 29 vCPU-minutes."]}}